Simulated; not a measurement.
{"formula": "Ca2GaTcO6", "space_group": "P2_1/c", "property": "plasma frequency and Fermi velocity", "method": {"name": "r²SCAN", "program": "The DFT code and BoltzTraP2 26.3.1", "known_error": "In our tests on 28 metals, its plasma frequencies missed the measured ones by 13% in the median and were mostly too high, most of all in the magnets Fe and FeSn, at 1.7 and 2.6 times the measured."}, "notes": ["BoltzTraP2 interpolated the bands from 700 irreducible k-points. The sums over the Fermi surface are at 300 K, without spin–orbit coupling. The plasma frequency is Drude's, unscreened. All electrons are taken to have one mean free path λ, which isn't calculated. Correlations that make electrons heavier are left out.", "These are the figures of the magnetic order that is given, and can change much with that order.", "The remaining notes are on the crystal's structure and ground state.", "Without a U, r²SCAN can turn an insulating oxide or halide with moments into a metal.", "r²SCAN can give a metal moments that are too large, or that the real one lacks, and can choose the wrong order."], "caution": "Some of these results are doubtful; see the notes after them.", "values": {"plasma_frequency_eV": 0.63, "rms_fermi_velocity_1e5_m_per_s": 0.99, "resistivity_times_mean_free_path_1e-16_ohm_m2": 128, "lowest_plasma_frequency_eV": 0.45, "highest_plasma_frequency_eV": 0.71, "resistivity_times_mean_free_path_along_best_axis_1e-16_ohm_m2": 103, "resistivity_times_mean_free_path_along_worst_axis_1e-16_ohm_m2": 228, "spin_polarisation_of_current_percent": 100}, "structure": {"cell": {"a": 5.361, "b": 5.474, "c": 9.282, "beta": 124.84}, "sites": [["Ca", "4e", 0.2364, 0.0482, 0.7482], ["Ga", "2a", 0, 0, 0], ["Tc", "2d", 0.5, 0, 0.5], ["O", "4e", 0.1583, 0.208, 0.4546], ["O", "4e", 0.2577, 0.7094, 0.4577], ["O", "4e", 0.334, 0.0216, 0.2514]], "relaxed_in": "r²SCAN", "starting_structure": "a calculated one from the Alexandria database"}, "ground_state": {"method": "r²SCAN", "program": "dft", "energy_above_hull_meV_per_atom": 18, "magnetic_order": "ferromagnetic"}, "notes_on_the_results": {"notes": ["The plasma frequency is 0.71 eV along b, 0.70 along c and 0.45 normal to the bc plane, with a root mean square of 0.63.", "The resistivity times λ is 103 × 10⁻¹⁶ Ω m² along b, 107 at 2° from c and 228 at 2° from the normal to the bc plane, with a harmonic mean of 128.", "The mean plasma frequency is 0.63 eV for the majority spin and 0.00 eV for the minority spin, which add in squares. In these sums the two spins have 0.18 and 0.00 states per eV and atom. With one relaxation time, the current's spin polarisation is 100%, in favour of the majority spin.", "In this method it has few carriers, whose number rests on a slight overlap of the bands, so these figures are only rough."]}, "run_times": {"this_property": ["r²SCAN single point with band energies, 5 runs (20 atoms, 576 k-points, spin-polarised): from 76 s (bands at 104 k-points) to 2.8 min (bands at 700 k-points) on 16 vCPUs (Intel Xeon), summing to 10 min.", "BoltzTraP2, band interpolation and Boltzmann transport, 3 runs (20 atoms, 6 bands): from 3 s (260 irreducible k-points) to 6 s (700 irreducible k-points) on 4 vCPUs (AMD EPYC), summing to 13 s.", "Together these used 2.7 vCPU-hours."]}}